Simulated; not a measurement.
{"formula": "BaPt2Al3", "space_group": "C2/m", "property": "plasma frequency and Fermi velocity", "method": {"name": "r²SCAN", "program": "The DFT code and BoltzTraP2 26.3.1", "known_error": "In our tests on 28 metals, its plasma frequencies missed the measured ones by 13% in the median and were mostly too high, most of all in the magnets Fe and FeSn, at 1.7 and 2.6 times the measured."}, "notes": ["BoltzTraP2 interpolated the bands from 3325 irreducible k-points. The sums over the Fermi surface are at 300 K, without spin–orbit coupling. The plasma frequency is Drude's, unscreened. All electrons are taken to have one mean free path λ, which isn't calculated. Correlations that make electrons heavier are left out."], "caution": "The crystal's structure or ground state is in some doubt; see the notes after the results.", "structure": {"cell": {"a": 17.492, "b": 4.261, "c": 10.363, "beta": 98.02}, "sites": [["Ba", "2a", 0, 0, 0], ["Ba", "4i", 0.1429, 0, 0.7206], ["Pt", "4i", 0.1967, 0, 0.1469], ["Pt", "4i", 0.3547, 0, 0.5343], ["Pt", "4i", 0.5038, 0, 0.262], ["Al", "2d", 0, 0.5, 0.5], ["Al", "4i", 0.0681, 0, 0.3478], ["Al", "4i", 0.2227, 0, 0.4056], ["Al", "4i", 0.2981, 0, -0.0036], ["Al", "4i", 0.3571, 0, 0.7751]], "relaxed_in": "r²SCAN", "starting_structure": "a guess, made by putting other elements into a known structure and scaling its cell"}, "values": {"plasma_frequency_eV": 3.56, "rms_fermi_velocity_1e5_m_per_s": 5.27, "resistivity_times_mean_free_path_1e-16_ohm_m2": 22.0, "lowest_plasma_frequency_eV": 2.23, "highest_plasma_frequency_eV": 4.87, "resistivity_times_mean_free_path_along_best_axis_1e-16_ohm_m2": 12.3, "resistivity_times_mean_free_path_along_worst_axis_1e-16_ohm_m2": 45.3}, "ground_state": {"method": "r²SCAN", "program": "dft", "energy_above_hull_meV_per_atom": 60, "magnetic_order": "none"}, "notes_on_the_results": {"notes": ["The plasma frequency is 4.87 eV along b, 3.04 at 10° from [10−1] and 2.23 at 19° from [101], with a root mean square of 3.56. On their own k-mesh, these sums have 0.37 states per eV and atom at the Fermi level.", "The resistivity times λ is 12.3 × 10⁻¹⁶ Ω m² along b, 30.0 at 9° from [10−1] and 45.3 at 20° from [101], with a harmonic mean of 22.0.", "The remaining notes are on the crystal's structure and ground state.", "The crystal's relaxation moved far from the starting structure.", "Another structure of this formula, one from Alexandria in space group Cmcm, lies 60 meV per atom below the crystal."]}, "run_times": {"this_property": ["r²SCAN single point with band energies, 13 runs (18 atoms, 144 k-points): from 23 s (bands at 69 k-points) to 2.6 min (bands at 831 k-points) on 16 vCPUs, summing to 12 min.", "BoltzTraP2, band interpolation and Boltzmann transport, 4 runs (18 atoms, 9 bands): from 3 s (69 irreducible k-points) to 9 s (1,130 irreducible k-points) on 4 vCPUs (AMD EPYC), summing to 19 s.", "BoltzTraP2, band interpolation and Boltzmann transport (18 atoms, 9 bands, 3,325 irreducible k-points): 24 s on 32 vCPUs (AMD EPYC).", "Together these used 3.4 vCPU-hours."]}}